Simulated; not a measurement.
{"formula": "HfPtSi", "space_group": "Pnma", "property": "pair of antisites", "of": {"defect": "Pt and Si on each other's sites", "charge": 0}, "method": {"name": "r²SCAN supercell, relaxed in a fixed cell", "program": "dft", "known_error": "It wasn't checked against measurement; in our tests larger cells changed it by up to 0.52 eV, and may change it by more where the two atoms aren't neighbours or leave their sites."}, "notes": ["Two nearby atoms of unlike elements, from among Hf, Pt and Si, were exchanged in a supercell of 48 atoms that repeats every 10.0 Å, and all atoms were relaxed in the fixed cell.", "The values leave out spin–orbit coupling."], "structure": {"cell": {"a": 6.565, "b": 3.887, "c": 7.524}, "sites": [["Hf", "4c", 0.0251, 0.25, 0.177], ["Pt", "4c", 0.145, 0.25, 0.5656], ["Si", "4c", 0.2611, 0.25, 0.8776]], "relaxed_in": "r²SCAN", "starting_structure": "a measured one from the Crystallography Open Database"}, "values": {"energy_to_exchange_two_nearby_atoms_eV": 2.69}, "ground_state": {"method": "r²SCAN", "program": "dft", "energy_above_hull_meV_per_atom": 0, "magnetic_order": "none"}, "notes_on_the_results": {"notes": ["The cheapest pair is Pt–Si (2.47 Å), whose exchange takes 2.69 eV.", "The mean distance to the atoms that were nearest to each site goes from 2.50 to 2.46 Å with Si on Pt's site (1 Pt and 3 Si, which end at 2.30 to 2.68 Å) and from 2.60 to 2.69 Å with Pt on Si's site (3 Hf, 1 Si and 3 Pt, which end at 2.30 to 2.85 Å). Those atoms are each site's nearest before the swap, and needn't be so afterwards.", "A learned potential (PET-OMat) gave DFT its first guesses, and found no other low minimum by pushing the atoms around this pair, leaving aside any in which it goes back. Also relaxed: Pt–Si (2.48 Å), 0.07 eV higher; Pt–Si (2.56 Å), 0.21 eV higher; Hf–Si (2.73 Å), 3.90 eV higher. Part of that comparison is only on the relaxation's coarser k-points. Further pairs were relaxed only with that potential, which puts Hf–Pt (3.03 Å), Hf–Pt (2.96 Å), Hf–Pt (3.09 Å) and Hf–Si (2.83 Å) higher, though it can misrank them."]}, "run_times": {"this_property": ["The learned potential PET-OMat, relaxations of a supercell with an antisite pair (48 atoms, 8 defect positions): 33 s on 16 vCPUs (AMD EPYC).", "r²SCAN relaxation in a fixed cell, 5 runs (48 atoms, 3×3×3 k-mesh): from 53 s (5 steps) to 2.0 min (9 steps) on 16 vCPUs (AMD EPYC), summing to 6.2 min.", "r²SCAN single point, 10 runs (48 atoms): from 74 s (3×3×3 k-mesh, spin-polarised) to 6.0 min (6×6×6 k-mesh) on 16 vCPUs (AMD EPYC), summing to 24 min.", "r²SCAN single point, 2 runs (12 atoms): 15 s (108 k-points) and 41 s (864 k-points) on 4 vCPUs.", "Together these used 8.1 vCPU-hours.", "Its runs, timed or not, include those on the perfect crystal."]}}